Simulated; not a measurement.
{"formula": "Al2CO", "space_group": "R-3m", "property": "electronic permittivity and Born charges", "method": {"name": "HSE06 perturbation theory, with the ions held, on the structure from r²SCAN", "program": "dft", "known_error": "In our tests of HSE06 on 19 crystals without moments, the electronic permittivity was typically 2% from the measured one, and at worst 35% too low."}, "notes": ["Those differ slightly, which adds to the error of any difference between the runs, and can by itself fail a check.", "The indices and the reflectance, at normal incidence, hold well below the gap and above the vibrations, and the polarisability is by Clausius and Mossotti's relation. A single permittivity is a mean over directions, and the single index and the reflectance follow from the mean electronic permittivity. The principal indices are listed lowest first, and the birefringence is their spread.", "Tensors have x along a and y in the plane of a and b, and a Born tensor is that of the atom at its site's listed position, with a row for each direction of the field. An element's sites are numbered in the structure's order.", "The structure's stability wasn't tested in HSE06.", "The remaining notes are on the crystal's structure and ground state.", "The gap in r²SCAN is typically 20 to 30% too narrow, by our tests."], "caution": "Some of these results are doubtful; see the notes after them.", "structure": {"cell": {"a": 3.063, "c": 29.256}, "sites": [["Al", "3a", 0, 0, 0], ["Al", "3b", 0, 0, 0.5], ["Al", "6c", 0, 0, 0.2374], ["C", "6c", 0, 0, 0.1225], ["O", "6c", 0, 0, 0.3019]], "relaxed_in": "r²SCAN", "starting_structure": "a calculated one from the Alexandria database"}, "values": {"electronic_permittivity": 5.27, "refractive_index": 2.3, "principal_refractive_indices": [2.21, 2.339, 2.339], "birefringence": 0.129, "reflectance_below_the_gap": 0.155, "electronic_polarisability_Å3_per_formula_unit": 5.56, "electronic_permittivity_tensor": [[5.47, 0, 0], [0, 5.47, 0], [0, 0, 4.88]], "born_charges_e": [{"site": "Al1", "mean": 3.52, "tensor": [[3.17, 0, 0], [0, 3.17, 0], [0, 0, 4.23]]}, {"site": "Al2", "mean": 2.64, "tensor": [[3.0, 0, 0], [0, 3.0, 0], [0, 0, 1.93]]}, {"site": "Al3", "mean": 2.42, "tensor": [[2.5, 0, 0], [0, 2.5, 0], [0, 0, 2.27]]}, {"site": "C", "mean": -3.04, "tensor": [[-3.59, 0, 0], [0, -3.59, 0], [0, 0, -1.95]]}, {"site": "O", "mean": -2.46, "tensor": [[-1.99, 0, 0], [0, -1.99, 0], [0, 0, -3.39]]}]}, "measured": ["Measured on Al2OC (hexagonal, P63mc): refractive index 2.16 (at 589 nm, along c).", "Measured on Al2OC (hexagonal, P63mc): refractive index 2.11 (at 589 nm, in the basal plane)."], "ground_state": {"method": "r²SCAN", "program": "dft", "energy_above_hull_meV_per_atom": 85, "magnetic_order": "none"}, "notes_on_the_results": {"notes": ["The field's k-mesh was a little too coarse. So HSE06's response is corrected by two thirds of the change that r²SCAN shows from that mesh to a converged one, since HSE06's electronic permittivity changed by about that share in our tests. Uncorrected, the mean electronic permittivity is 5.23.", "Where the gap without exact exchange is narrow or closed, as it is here, HSE06's electronic permittivity can be far off."]}, "run_times": {"this_property": ["HSE06 single point (8 atoms, 98 k-points): 5 s on 16 vCPUs (Intel Xeon).", "HSE06 DFPT permittivity and Born charges with their ground state (8 atoms, 98 k-points): 3.4 min on 16 vCPUs (AMD EPYC).", "r²SCAN DFPT permittivity and Born charges with their ground state (8 atoms, 98 k-points): 29 s on 4 vCPUs (AMD EPYC).", "r²SCAN DFPT permittivity and Born charges with their ground state (8 atoms, 338 k-points, further k-points of its own for the field's response): 11 s on 16 vCPUs (AMD EPYC).", "Together these used 61 vCPU-minutes."]}}